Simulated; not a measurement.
{"formula": "TbSb2O4Cl", "space_group": "P4/mmm", "property": "effective masses", "method": {"name": "r²SCAN without spin–orbit coupling or phonons, as the bare bands' conductivity masses, averaged over each edge's carriers at 300 K", "program": "Our DFT code and BoltzTraP2 26.3.1", "known_error": "We have no test with 4f electrons in the core, and in our tests against HSE06 with spin–orbit coupling, r²SCAN's mean masses were 8% off for the electrons of 12 semiconductors and 13% off for the holes of nine, which were mostly too light."}, "notes": ["A carrier's mass is the harmonic mean over directions.", "The distance to the next band is the least at one k-point, among the states within 0.1 eV of the edge.", "Spin–orbit coupling on its heavy atoms can change the masses markedly.", "Real 4f levels, which are left out, can lie within the gap, and then take the place of a band edge.", "The remaining notes are on the crystal's structure and ground state.", "Tb is calculated as trivalent, with its 4f electrons held in the core, so their moment and levels are left out. Its PAW file is pslibrary's, regenerated with an added f projector that was set by agreement with VASP.", "Tb's filled 4f level can really lie above the anions' bands, and narrow the gap greatly.", "The gap in r²SCAN is typically 20 to 30% too narrow, by our tests.", "The ground state's values with spin–orbit coupling are our DFT code's without it, plus the changes that VASP finds in r²SCAN, since our DFT code can't add it with our PAW files that hold 4f electrons in the core."], "structure": {"cell": {"a": 3.78, "c": 8.803}, "sites": [["Tb", "1a", 0, 0, 0], ["Sb", "2h", 0.5, 0.5, 0.2786], ["O", "4i", 0, 0.5, 0.1605], ["Cl", "1b", 0, 0, 0.5]], "relaxed_in": "r²SCAN", "starting_structure": "a calculated one from the Open Quantum Materials Database"}, "values": {"electron_mass_mₑ": 0.3, "electron_masses_by_direction_mₑ": {"in the ab plane": 0.27, "along c": 0.38}, "electron_density_of_states_mass_mₑ": 0.29, "effective_density_of_conduction_states_at_300_K_per_cm3": 4e+18, "conduction_bottom_at": "Γ", "distance_to_the_next_conduction_band_eV": 2.06, "hole_mass_mₑ": 0.85, "hole_masses_by_direction_mₑ": {"in the ab plane": 0.68, "along c": 1.6}, "hole_density_of_states_mass_mₑ": 1.5, "effective_density_of_valence_states_at_300_K_per_cm3": 4.7e+19, "valence_top_at": "R", "distance_to_the_next_valence_band_eV": 0.86}, "ground_state": {"method": "r²SCAN", "program": "our DFT code", "energy_above_hull_meV_per_atom": 0, "magnetic_order_without_4f_moments": "none"}, "run_times": {"this_property": ["Our DFT code, r²SCAN single point with band energies, 4 runs (8 atoms, 72 k-points): from 10 s (bands at 50 k-points) to 16 s (bands at 164 k-points) on 4 vCPUs (Intel Xeon), summing to 55 s.", "Our DFT code, r²SCAN single point with band energies, 2 runs (8 atoms, 72 k-points, bands at 320 k-points): 5 to 9 s each on 16 vCPUs.", "BoltzTraP2, band interpolation and Boltzmann transport (8 atoms, 2 bands, 488 irreducible k-points): 17 s on 4 vCPUs (AMD EPYC).", "Together these used 8.5 vCPU-minutes."]}}